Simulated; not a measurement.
{"formula": "CuMn5S8", "space_group": "F-43m", "property": "optical response and colour of a metal", "method": {"name": "r²SCAN", "program": "dft", "known_error": "In our tests on 21 metals, its reflectance near 633 nm missed the measured one by 4 percentage points in the median, but by 19 to 28 in copper, TiN and AuAl₂, and in an earlier test by 38 in VN."}, "notes": ["The spectrum is that of independent particles, without local fields or spin–orbit coupling. The free electrons' damping isn't calculated, but taken as 0.1 eV. The transitions between bands are smeared by 0.1 eV, and their lifetimes, which would smooth peaks and dips, are left out.", "A reflectance is a flat surface's at normal incidence, and the colour is that of its mirror reflection in daylight. They and ε are means over polarisations. The film is free-standing and has that mean ε, and the sunlight is AM1.5G. The sphere is far smaller than the wavelength, and a value for a range is a mean over photon energy. The dip is the lowest clear local minimum from 390 to 750 nm, and its place is only rough.", "These are the figures of the magnetic order that is given, and can change much with that order. The plasma energy and colour can be far off if the moments are false.", "The lowest plasmon is taken as the first energy at which ε₁ rises through zero with an ε₂ under 2, or under 5 if that zero is sharp. The strongest peak of energy loss can lie far higher. Over 8 eV ε₁ often grazes zero, so the plasmon can be many eV wide, and another zero could have counted. Its energy hasn't been tested against measurement.", "The remaining notes are on the crystal's structure and ground state.", "Without a U, r²SCAN can turn an insulating sulfide or selenide with moments into a metal, as r²SCAN did GaV₄S₈ in our tests, though most such metals had no gap in HSE06 either.", "r²SCAN can give a metal moments that are too large, or that the real one lacks, and can choose the wrong order.", "r²SCAN's large moments on Mn made several metals' volumes over 5% too large in our tests."], "caution": "The crystal's structure or ground state is in some doubt; see the notes after the results.", "values": {"unscreened_plasma_energy_of_free_electrons_eV": 2.14, "lowest_plasmon_eV": 21.23, "interband_onset_eV": null, "reflectance_percent": {"450 nm": 35, "550 nm": 29, "633 nm": 35, "650 nm": 33}, "permittivity_at_633_nm": {"ε1": 5.5, "ε2": 9.3}, "dip_in_reflectance": {"wavelength_nm": 550, "reflectance_percent": 29}, "interband_ε2": {"0.5 eV": 40, "0.75 eV": 9.2, "1 eV": 4.8, "1.25 eV": 8.1, "1.5 eV": 9.8, "2 eV": 9.3, "3 eV": 9.4, "5 eV": 5.3}, "colour_CIELAB": {"L*": 63, "a*": 5, "b*": -4, "C*": 6}, "sunlight_absorbed_by_an_opaque_piece_percent": 62, "daylight_through_a_10_nm_film_percent": 47, "absorption_of_a_small_sphere_in_water_um2_per_um3": {"400 to 700 nm": 16, "700 to 1350 nm": 11}, "mean_interband_ε2_from_800_to_2500_nm": 11}, "structure": {"cell": {"a": 10.024}, "sites": [["Cu", "4a", 0, 0, 0], ["Mn", "4c", 0.25, 0.25, 0.25], ["Mn", "16e", 0.6257, 0.6257, 0.6257], ["S", "16e", 0.3845, 0.3845, 0.3845], ["S", "16e", 0.8681, 0.8681, 0.8681]], "relaxed_in": "r²SCAN", "starting_structure": "a calculated one from the Open Quantum Materials Database"}, "ground_state": {"method": "r²SCAN", "program": "dft", "energy_above_hull_meV_per_atom": 19, "magnetic_order": "ferrimagnetic"}, "notes_on_the_results": {"notes": ["The mean ε₁ first rises through zero at 1.02 eV, but with an ε₂ of 5.3 that is too damped to count as a plasmon. The lowest zero that is sharp, or has little loss, is the plasmon at 21.23 eV.", "Up to 8 eV, the mean ε₂ of the transitions between bands has local peaks of 10 at 1.4 eV and 11 at 2.9 eV. It is already over 1 at 0.3 eV, the lowest energy that is looked at, so no onset is given. A clear window, in which it stays under 1 just above the plasmon, is looked for only where the plasmon lies under 5 eV.", "Between 0.5 and 5 eV, a small sphere of it in water absorbs with its most prominent peak at 0.96 eV, where its cross-section for each volume is 18 μm² per μm³ and ε is −2.8 + 5.5i. By 5 eV that cross-section has risen further, to 54. The sphere's plasmon needs ε₁ near −3.5 and a small ε₂.", "The remaining notes are on the crystal's structure and ground state.", "Against the structure on which the magnetic orders were first compared, the lowest one's relaxation shifts atoms by up to 0.04 Å.", "The Mn ions lie on a symmetry axis and, by a rough count from the net moment, may have their d level partly filled, and no run started from a Jahn–Teller distortion that alternates from ion to ion. So r²SCAN could have missed a gap that needs such a distortion, or an order of the orbitals or charges."]}, "run_times": {"this_property": ["r²SCAN single point with independent-particle optics (14 atoms, 7×7×7 k-mesh, 99 empty bands, k·p interpolation between the k-points, spin-polarised): 36 min on 4 vCPUs (AMD EPYC)."]}}